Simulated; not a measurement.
{"formula": "LaBiMn2O6", "space_group": "Pmc2_1", "property": "relaxed structure and formation energy", "method": {"name": "r²SCAN+U (U = 1.7 eV on Mn)", "program": "dft", "known_error": "On oxides and halides with a U in our tests, it missed measured formation enthalpies by 0.03 eV per atom and volumes by 1% on average. Its competing phases and elements may have used any of our builds. Put on one zero, their energies agreed within 0.13 meV per atom in nine of ten, but about one magnetic run in fifty ended in another state."}, "notes": ["A learned potential took the relaxation's first steps, and DFT finished it. No distortion of lower symmetry was looked for, except any that an order of spins or orbitals brings, so the crystal may be unstable against one.", "The values with spin–orbit coupling rest on a further run, with no atom moved and the spins started along c. All the others leave it out. In our tests on four compounds of Pb, formation energies lay 0.12 eV per atom below measured enthalpies on average without the coupling, and 0.03 below with it.", "The hull is built from a list of measured and predicted phases of these elements, in the same method. Most of those were relaxed by a learned potential and then loosely by DFT, which in a few left the potential's cell as it was.", "The energies of the metals with a U, and of O₂, F₂ and Cl₂, each have a shift that is fitted to measured formation enthalpies.", "A label such as O1 counts that element's sites, in the structure's order.", "Our list of phases has no other structure of this formula, so none was compared.", "The relaxed crystal is itself among the listed phases, one from the Materials Project.", "In our tests on oxides, the gap in r²SCAN with a U missed measured ones by 0.5 eV on average, and was about as often too wide as too narrow.", "r²SCAN+U can choose the wrong magnetic order, or give one to a crystal that really has none."], "caution": "Some of these results are doubtful; see the notes after them.", "structure": {"cell": {"a": 7.655, "b": 5.497, "c": 5.834}, "sites": [["La", "2a", 0, 0.2396, 0], ["Bi", "2b", 0.5, 0.2589, 0.1255], ["Mn", "4c", 0.2519, 0.249, 0.5573], ["O", "2a", 0, 0.3286, 0.5736], ["O", "2b", 0.5, 0.1553, 0.5265], ["O", "4c", 0.2095, 0.0315, 0.2444], ["O", "4c", 0.2937, 0.4675, 0.8707]], "relaxed_in": "r²SCAN+U (U = 1.7 eV on Mn)", "before_relaxation": {"source": "a calculated one from the Alexandria database", "space_group": "Pmc2_1", "cell": {"a": 7.72, "b": 5.537, "c": 5.938}, "sites": [["La", "2a", 0, 0.2376, 0], ["Bi", "2b", 0.5, 0.2626, 0.1338], ["Mn", "4c", 0.2517, 0.2483, 0.5635], ["O", "2a", 0, 0.3373, 0.586], ["O", "2b", 0.5, 0.1495, 0.5318], ["O", "4c", 0.2052, 0.0356, 0.2484], ["O", "4c", 0.2963, 0.4626, 0.8815]]}}, "values": {"formation_energy_eV_per_atom": -2.338, "energy_above_hull_meV_per_atom": 21, "band_gap_eV": 0.15, "gap_is_direct": false, "least_direct_gap_eV": 0.21, "density_g_per_cm3": 7.49, "volume_Å3_per_atom": 12.27, "magnetic_order": "ferromagnetic", "kind_of_order_is_decided_in_this_method": true, "net_moment_μB_per_formula_unit": 8.0, "formation_energy_with_spin_orbit_eV_per_atom": -2.288, "band_gap_with_spin_orbit_eV": 0.15, "dimensions_of_bonding": 3, "is_polar": true, "nearest_neighbours_Å": {"Mn–O": 1.92, "Bi–O": 2.35, "La–O": 2.41}, "neighbours": {"La": "8 O at 2.41 to 2.68 Å [1 more O at 3.15 Å]", "Bi": "8 O at 2.35 to 2.64 Å", "Mn": "6 O at 1.92 to 2.21 Å [MnO₆ octahedron, uneven bonds, angles 86 to 94°]", "O1": "2 Mn at 1.98 Å (154° apart) and 2 La at 2.41 and 2.53 Å", "O2": "2 Mn at 1.98 Å (148° apart) and 2 Bi at 2.35 and 2.41 Å", "O3": "2 Mn at 1.92 and 2.21 Å (152° apart), 2 La at 2.43 and 2.65 Å and 1 Bi at 2.64 Å", "O4": "2 Mn at 1.93 and 2.21 Å (152° apart), 2 Bi at 2.45 and 2.61 Å and 1 La at 2.68 Å"}, "shortest_distances_of_other_pairs_Å": {"Bi–Mn": 3.16, "La–Mn": 3.22, "Mn–Mn": 3.8, "La–Bi": 3.9, "La–La": 3.93, "Bi–Bi": 3.94}, "lowest_mixture_of_other_formulas": [{"formula": "LaMnO3", "space_group": "Pnma", "share_of_atoms": 0.375, "formation_energy_eV_per_atom": -3.01, "structure_is_from": "the Materials Project"}, {"formula": "Bi2O3", "space_group": "P2_1/c", "share_of_atoms": 0.25, "formation_energy_eV_per_atom": -1.373, "structure_is_from": "the Materials Project"}, {"formula": "LaMn2O5", "space_group": "Pbam", "share_of_atoms": 0.2, "formation_energy_eV_per_atom": -2.631, "structure_is_from": "the Materials Project"}, {"formula": "Mn3O4", "space_group": "I4_1/amd", "share_of_atoms": 0.175, "formation_energy_eV_per_atom": -2.061}], "energy_above_that_mixture_meV_per_atom": 21}, "notes_on_the_results": {"notes": ["Through its 8 O, La shares faces with 2 Mn, edges with 2 La, 2 Bi and 4 Mn, and corners with 2 La, 4 Bi and 2 Mn. Through its 8 O, Bi shares faces with 2 Mn, edges with 2 La, 2 Bi and 4 Mn, and corners with 4 La, 2 Bi and 2 Mn. Through its 6 O, Mn shares faces with 1 La and 1 Bi, edges with 2 La and 2 Bi, and corners with 1 La, 1 Bi and 6 Mn (Mn–O–Mn 148 to 154°).", "The formation energy is relative to double hcp La, rhombohedral Bi, Mn's fitted energy and O₂'s fitted energy.", "The gap depends on the magnetic order: on the k-points of the final runs in r²SCAN+U, an order with opposed spins at +9.6 meV per Mn has a gap about 1.1 eV wider than the given order's.", "Occupations of the d shells' natural orbitals, out of 1 for each spin, with U = 1.7 eV on Mn: Mn, majority 1.00, 0.99 × 2, 0.95, 0.52 and minority 0.23, 0.14, 0.09, 0.08, 0.06.", "The electrons with a U may settle in several states, and this is the lowest that a search found in this cell.", "The band gap is indirect, from a point near k = (0, 0.25, 0) to Γ. At their nearest, the two edges' k-points lie 0.29 Å⁻¹ apart. Both edges of the gap belong to the majority spin. The least direct gap within one spin lies at a point near k = (0, 0.17, 0). Here k is in the reciprocal axes of the conventional cell.", "Spin–orbit coupling changes the gap by at most a third, and on average narrows the direct gaps by under a third of the least one, so the bands are taken not to be inverted by it."]}, "run_times": {"relaxation_and_ground_state": ["The learned potential PET-OMat, first guess at the structure, which DFT may not use (20 atoms): 8 s on 4 vCPUs (AMD EPYC).", "r²SCAN+U single point, 9 runs (20 atoms, spin-polarised): from 18 s (24 k-points, light settings) to 35 s (90 k-points, light settings) on 4 vCPUs, summing to 4.2 min.", "r²SCAN+U single point, 29 runs (spin-polarised): from 12 s (20 atoms, 72 k-points, light settings) to 35 s (20 atoms, 160 k-points) on 16 vCPUs (AMD EPYC), summing to 9.8 min.", "r²SCAN+U search for the lowest filling of the orbitals, 2 runs (20 atoms, spin-polarised, light settings): 27 s (12 k-points) and 32 s (18 k-points) on 4 vCPUs (AMD EPYC).", "r²SCAN+U relaxation, 4 runs (spin-polarised): from 22 s (20 atoms, 36 k-points, 6 steps) to 82 s (40 atoms, 80 k-points, 6 steps) on 16 vCPUs (AMD EPYC), summing to 3.3 min.", "r²SCAN+U single point with band energies, 4 runs (20 atoms, spin-polarised): from 19 s (54 k-points, bands at 22 k-points) to 51 s (160 k-points, bands at 117 k-points) on 16 vCPUs (AMD EPYC), summing to 2.2 min.", "r²SCAN+U+SOC single point with band energies, 2 runs (20 atoms, 54 k-points): 37 s (bands at 22 k-points) and 48 s (with a search for the band edges over many further k-points) on 16 vCPUs (AMD EPYC).", "Together these used 4.8 vCPU-hours."]}}